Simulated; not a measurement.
{"formula": "CCl4", "space_group": "P2_1/c", "property": "electric field gradients and quadrupole couplings", "method": {"name": "r²SCAN+rVV10", "program": "dft", "known_error": "In our tests on 74 crystals, 83 quadrupole couplings of various elements lay typically 10% from the measured ones, and within 25% four times in five, though small ones can be far off."}, "notes": ["The gradients are for atoms at rest. Vzz is the tensor's principal value of largest size. A coupling is the size of eQVzz/h, for the isotope's tabulated quadrupole moment Q (Stone, IAEA, INDC(NDS)-0833, 2021). A site's number counts its element's sites in the structure's order.", "The remaining notes are on the crystal's structure and ground state.", "In a crystal of molecules, the gap in r²SCAN+rVV10 was typically 35 to 45% narrower than by G₀W₀ in our tests."], "values": {"sites": {"C": {"Vzz_1e21_V_per_m2": -0.036, "asymmetry": 0.29}, "Cl1": {"Vzz_1e21_V_per_m2": 40.8, "asymmetry": 0.02, "Vzz_axis": "towards a neighbouring C", "isotope": "35Cl", "quadrupole_coupling_size_MHz": 80.5, "highest_NQR_line_MHz": 40.3}, "Cl2": {"Vzz_1e21_V_per_m2": 40.9, "asymmetry": 0.01, "Vzz_axis": "towards a neighbouring C", "isotope": "35Cl", "quadrupole_coupling_size_MHz": 80.8, "highest_NQR_line_MHz": 40.4}, "Cl3": {"Vzz_1e21_V_per_m2": 41.0, "asymmetry": 0.01, "Vzz_axis": "towards a neighbouring C", "isotope": "35Cl", "quadrupole_coupling_size_MHz": 81.1, "highest_NQR_line_MHz": 40.5}, "Cl4": {"Vzz_1e21_V_per_m2": 41.0, "asymmetry": 0.02, "Vzz_axis": "towards a neighbouring C", "isotope": "35Cl", "quadrupole_coupling_size_MHz": 80.9, "highest_NQR_line_MHz": 40.5}}}, "structure": {"cell": {"a": 9.157, "b": 5.819, "c": 9.297, "beta": 104.15}, "sites": [["C", "4e", 0.2491, 0.0664, 0.1559], ["Cl", "4e", 0.0946, 0.5733, 0.7021], ["Cl", "4e", 0.2014, 0.1423, 0.6111], ["Cl", "4e", 0.2917, 0.5722, 0.5016], ["Cl", "4e", 0.4083, 0.0535, 0.309]], "relaxed_in": "r²SCAN+rVV10", "starting_structure": "a calculated one from the Materials Cloud three-dimensional crystals database, as copied in the data set Massive Atomic Diversity"}, "ground_state": {"method": "r²SCAN+rVV10", "program": "dft", "energy_above_hull_meV_per_atom": 0, "magnetic_order": "none"}, "notes_on_the_results": {"notes": ["By Löwdin's projections, Cl2's p orbital along the axis of Vzz holds 1.21 electrons, and the two across it 1.94 each on average; Cl3's p orbital along the axis of Vzz holds 1.21 electrons, and the two across it 1.94 each on average; Cl4's p orbital along the axis of Vzz holds 1.21 electrons, and the two across it 1.94 each on average. These counts move charge from anions to cations, so they compare only between sites with like neighbours, and to about 0.03 electron. In our tests such counts followed large changes of a gradient, but not always those of about 10%."]}, "run_times": {"this_property": ["r²SCAN+rVV10 single point with electric field gradients (20 atoms, 80 k-points): 11 s on 16 vCPUs (AMD EPYC).", "r²SCAN+rVV10 single point (20 atoms, 80 k-points): 15 s on 16 vCPUs (AMD EPYC).", "Together these used 6.9 vCPU-minutes."]}}